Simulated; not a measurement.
{"subject": "Segregation of Ta in place of Ni to the coincidence interface of NiAl(110) with bcc Ta(110)", "series": ["Guests in place of Ni at the coincidence interface of NiAl(110) with bcc Ta(110), in which the guest changes", "Ta in place of Ni at the interfaces of NiAl (CsCl type), in which the other material or the faces that meet changes"], "method": "Plane-wave PAW r²SCAN, at a cutoff of 480 eV, with no spin–orbit coupling, zero-point energy or entropy. The periodic cell has 132 sites and one guest for every 0.70 nm² of the interface, 8.6 Å from its images. Its size is fixed, and its second interface, whose atoms are held, is 16.5 Å away across the NiAl. The learned potential PET-MAD proposed forms at the interface from 29 starts. r²SCAN relaxed 4 of those forms, mostly the likeliest to be lowest. The perfect crystal, in a cell of 128 sites, was searched likewise. Throughout, the perfect crystal included, the guest replaces one Ni atom. It may prefer another sort of site, which isn't compared here. The interface has more symmetry than the whole cell, so some of the forms that were relaxed may be near copies. Only the lowest of any that match is listed. A guest beside a vacancy wasn't tried, and a large one may lie lower there. Nor was it tried on the sites of the Ta or inside that, where it may lie lower. Relaxations ran to 0.015 eV/Å, looser than the program's default, on 6 k-points with a Gaussian smearing of 0.25 eV. Each energy is a single point on 34 k-points, at a smearing of 0.15 eV, with a search for lower electronic states, extrapolated to no smearing. In those the program solves a few k-points and interpolates to the rest, which isn't its default, and the search's trials take a coarser mesh. The other cells' meshes are about as dense. The other methods are such single points on r²SCAN's lowest structures, scaled to their own volume of NiAl: PBEsol (360 eV, lengths × 0.9993) and RPBE (360 eV, lengths × 1.0186). Neighbours are an element's atoms up to 1.25 times as far as its nearest. A Bader charge is left out where the program warned that the basins are ill-defined. A segregation energy is a form's energy less that of the guest's lowest form in the perfect crystal, so a negative one means that the interface binds it. The perfect crystal's lowest form was also relaxed in r²SCAN in a cell of 432 sites. That changes its lowest energy by -0.10 eV in r²SCAN, and the segregation energies count from there. PBEsol and RPBE take r²SCAN's change. Whether the guest would dissolve or precipitate isn't tested.", "known_errors": "In our tests on 6 cases at interfaces, twice the area moved the lowest segregation energy by 0.04 eV on average (8% of the mean size, and at most 0.11 eV), and the change in the work of separation by 0.07 eV on average (8% of the mean size, and at most 0.18 eV). Harder searches on other potentials found a form over 0.05 eV lower, in the bulk or at the interface, in none of 20 random cases, and on the faces in 4 of 20. None of those tests had a compound wire or SiO2. ", "lab_check": "Too few measurements could be compared to pass or fail our segregation energies at interfaces. Against the only one, a loosely measured enthalpy at Al's interface with Al₂O₃, r²SCAN bound the guest too weakly, by 57% of the measured size.", "clean_interface": {"method": "r²SCAN", "surface_cells_of_wire_and_partner": [2, 3], "angle_between_their_shortest_lattice_vectors_deg": 0.0, "wire_strain_percent": 0, "partner_principal_strains_percent": [0.1, 0.1], "wire_thickness_A": 16.5, "partner_thickness_A": 9.3, "wire_atoms_in_a_full_layer": 12, "wire_atoms_added_at_the_interface": 12, "wires_outer_layers": [{"atoms": 12, "spacing_from_the_partners_first_layer_A": 2.31}], "pairs_across_the_interface": {"Al-Ta": {"shortest_A": 2.77, "within_3.49_A": {"pairs_per_nm2": 25.9, "mean_A": 2.9}}, "Ni-Ta": {"shortest_A": 2.67, "within_3.53_A": {"pairs_per_nm2": 25.9, "mean_A": 2.96}}}, "work_of_separation_J_m2": 3.84, "parted_face": "The faces keep the interface's own arrangement or number of atoms, so they aren't both perfect.", "work_of_adhesion_against_a_perfect_face_J_m2": 3.85, "work_of_parting_one_layer_within_the_wire_J_m2": 3.53, "found_by": "learned potentials' searches over translations and the number of the wire's formula units, with the lowest forms relaxed in r²SCAN. The orientation and termination were chosen, and the interface was kept sharp."}, "in_the_perfect_crystal": [{"form": "in place of Ni", "r²SCAN": {"site_without_the_guest": {"neighbours": "8 Al at a mean 2.48 Å and 6 Ni at a mean 2.86 Å", "Voronoi_volume_A3": 11.7}, "guest_to_neighbours_A": {"Al": [2.62, 2.62, 2.62, 2.62, 2.62, 2.62, 2.62, 2.62], "Ni": [2.85, 2.85, 2.86, 2.86, 2.86, 2.86]}, "guest_Voronoi_volume_A3": 13.2, "largest_move_of_the_host_A": 0.14, "guest_Bader_charge_e": -1.53}}], "at_the_interface": [{"form": "in place of Ni, 1.1 Å from the plane (the roomiest site)", "r²SCAN": {"site_without_the_guest": {"neighbours": "6 Al at a mean 2.51 Å, 2 Ta at a mean 2.70 Å and 4 Ni at a mean 2.87 Å", "Voronoi_volume_A3": 13.4}, "guest_to_neighbours_A": {"Al": [2.62, 2.63, 2.64, 2.64, 2.76, 2.76], "Ta": [2.67, 2.67], "Ni": [2.89, 2.89, 3.01, 3.02]}, "guest_Voronoi_volume_A3": 15.1, "largest_move_of_the_host_A": 0.17, "guest_Bader_charge_e": -0.85, "segregation_energy_eV": -1.21}}, {"form": "in place of Ni, 1.1 Å from the plane", "r²SCAN": {"site_without_the_guest": {"neighbours": "6 Al at a mean 2.47 Å, 2 Ta at a mean 2.67 Å and 4 Ni at a mean 2.88 Å", "Voronoi_volume_A3": 12.7}, "guest_to_neighbours_A": {"Al": [2.58, 2.59, 2.63, 2.63, 2.67, 2.67], "Ta": [2.67, 2.67], "Ni": [2.91, 2.92, 2.93, 2.94]}, "guest_Voronoi_volume_A3": 14.2, "largest_move_of_the_host_A": 0.19, "guest_Bader_charge_e": -1.13, "segregation_energy_eV": -0.64}}, {"form": "in place of Ni, 3.2 Å from the plane (the tightest site)", "r²SCAN": {"site_without_the_guest": {"neighbours": "8 Al at a mean 2.48 Å and 6 Ni at a mean 2.87 Å", "Voronoi_volume_A3": 11.7}, "guest_to_neighbours_A": {"Al": [2.59, 2.6, 2.6, 2.61, 2.62, 2.62, 2.63, 2.64], "Ni": [2.78, 2.8, 2.88, 2.89, 2.9, 2.93]}, "guest_Voronoi_volume_A3": 13.2, "largest_move_of_the_host_A": 0.17, "segregation_energy_eV": 0.06}}], "lowest_form": {"segregation_energy_eV": {"r²SCAN": -1.21, "PBEsol": -1.22, "RPBE": -1.04}, "agreement": "The methods agree on the sign. In r²SCAN, PBEsol and RPBE the interface binds the guest. They span 0.18 eV, or 15% of the largest."}, "structure": {"about": "The lowest form at the interface, relaxed in r²SCAN, in Å, from the guest outwards. The interface is normal to z.", "cell": [[8.591, 0.0, 0.0], [2.864, 8.099, 0.0], [1.908, 0.719, 25.813]], "atoms": "Ta 0.00 0.00 0.00; Al 1.43 2.18 -0.27; Al -1.44 -2.18 -0.27; Al -1.55 2.13 -0.24; Al 1.54 -2.13 -0.24; Ta -0.24 1.53 2.17; Ta 0.24 -1.53 2.17; Al 1.46 -0.01 -2.34; Al -1.46 -0.01 -2.34; Ni 2.87 0.00 -0.28; Ni -2.88 -0.01 -0.27; Ni -0.01 1.99 -2.26; Ni 0.01 -2.00 -2.26; Ta -2.60 -1.37 2.07; Ta 2.60 1.37 2.07; Ta 3.09 -1.38 2.08; Ta -3.09 1.39 2.08; Ni 2.86 2.01 -2.32; Ni -2.88 2.00 -2.31; Ni -2.86 -2.03 -2.32; Ni 2.88 -2.02 -2.31; Ni 0.00 -0.01 -4.34; Ta -1.43 0.00 4.43; Ta 1.46 -0.01 4.42; Al 4.25 2.04 -0.29; Al -4.25 -2.05 -0.29; Ta 1.43 4.06 2.06; Al 1.43 -4.05 -2.30; Al -1.43 -4.06 -2.30; Al -4.30 -0.01 -2.32; Al 1.42 2.02 -4.32; Al -1.43 2.01 -4.32; Ni 2.92 4.04 -0.24; Ni -2.92 -4.04 -0.24; Al 1.43 -2.04 -4.33; Al -1.43 -2.04 -4.33; Ni 2.86 -0.01 -4.34; Ni -2.87 -0.01 -4.34; Ta 0.50 2.73 4.45; Ta -0.52 -2.72 4.47; Ta 2.35 -2.71 4.44; Ta -2.37 2.72 4.43; Ni 0.00 -4.05 -4.30; Ta 4.31 0.00 4.39; Ta 3.36 2.69 4.43; Ta -3.38 -2.68 4.44; Ta -4.32 -3.95 2.04; Ta 4.31 3.97 2.04; Al -4.30 -4.06 -2.30; Al 4.29 2.02 -4.33; Al -4.29 -2.04 -4.34; Al 1.43 -0.02 -6.35; Al -1.43 -0.02 -6.35; Ni -2.87 -4.07 -4.30; Ni 0.00 2.01 -6.35; Ni 0.00 -2.04 -6.36; Ta -0.44 1.37 6.72; Ta 0.47 -1.34 6.76; Ni -5.73 -4.05 -0.24; Ni 2.86 2.00 -6.35; Ni -2.86 2.01 -6.35; Ni 2.86 -2.04 -6.36; Ni -2.86 -2.04 -6.36; Ta 2.43 1.37 6.71; Ta -2.40 -1.34 6.76; Ta -3.30 1.37 6.71; Ta 3.33 -1.35 6.76; Al -1.43 -4.07 -6.34; Al 1.43 -4.07 -6.34; Al -4.30 -0.02 -6.35; Ta 1.39 4.03 6.73; Ta -1.47 4.04 6.72; Ni -5.73 -4.06 -4.31; Ni 0.00 -0.02 -8.36; Al -4.29 -4.07 -6.34; Al 1.43 2.00 -8.37; Al -1.43 2.01 -8.37; Al -1.43 -2.05 -8.37; Al 1.43 -2.05 -8.37; Ni 2.86 -0.03 -8.37; Ni -2.87 -0.02 -8.37; Ta 4.26 4.03 6.72; Ta -1.11 0.07 9.05; Ta 1.75 0.07 9.05; Ni 0.00 -4.07 -8.36; Ta -0.81 -2.76 9.05; Ta 0.48 2.70 9.12; Al 4.29 2.00 -8.37; Al -4.30 -2.05 -8.37; Ta 2.05 -2.76 9.05; Ni -2.86 -4.06 -8.36; Ta -2.39 2.70 9.12; Ta 3.34 2.70 9.12; Ta -3.67 -2.76 9.05; Ta 4.61 0.07 9.05; Al 1.43 -0.03 -10.39; Al -1.44 -0.03 -10.39; Ni 0.00 2.00 -10.38; Ni 0.00 -2.05 -10.39; Ni -5.73 -4.07 -8.36; Ni 2.86 2.00 -10.38; Ni -2.86 2.00 -10.38; Ni 2.86 -2.05 -10.39; Ni -2.86 -2.05 -10.39; Al -4.30 -0.03 -10.39; Al 1.43 -4.08 -10.38; Al -1.43 -4.08 -10.39; Al 0.44 0.72 11.40; Ni -0.96 -1.34 11.34; Ni 1.91 -1.34 11.34; Al -2.43 0.72 11.40; Ni -0.96 2.71 11.37; Ni 1.91 2.71 11.37; Al 3.30 0.72 11.40; Al 0.51 -3.40 11.40; Al -4.29 -4.08 -10.38; Ni -3.82 -1.34 11.34; Al -2.35 -3.40 11.40; Al 3.38 -3.40 11.40; Ni -0.01 -0.05 -12.41; Ni 4.77 2.71 11.37; Al 1.43 1.99 -12.40; Al -1.43 1.99 -12.40; Al 1.43 -2.05 -12.42; Al -1.43 -2.06 -12.43; Ni 2.85 -0.05 -12.41; Ni -2.88 -0.05 -12.41; Ni 0.01 -4.06 -12.41; Al -4.30 1.99 -12.40; Al -4.30 -2.05 -12.42; Ni -2.86 -4.06 -12.41; Ni -5.72 -4.06 -12.40"}, "run_times": ["relaxations with the learned potential PET-MAD, which propose the guest's sites, 2 runs (128 to 132 atoms): 65 to 145 s each on 16 vCPUs (AMD EPYC).", "r²SCAN relaxation, 9 runs (128 to 132 atoms): 86 to 1,504 s each on 8 vCPUs (AMD EPYC, Intel Xeon).", "r²SCAN single point, with a search for lower electronic states, in the DFT code, 2 runs (128 atoms): 30 to 32 s each on one H200.", "r²SCAN single point, with a search for lower electronic states, in the DFT code, 8 runs (128 to 432 atoms): 42 to 261 s each on one H100.", "PBEsol stresses of the perfect crystal, for its lattice, in the DFT code (2 atoms): 5 s on 16 vCPUs (AMD EPYC).", "PBEsol single point, with a search for lower electronic states, in the DFT code, 2 runs (128 to 132 atoms): 21 to 22 s each on one H200.", "PBEsol single point, with a search for lower electronic states, in the DFT code (128 atoms): 56 s on 16 vCPUs (AMD EPYC).", "RPBE stresses of the perfect crystal, for its lattice, in the DFT code (2 atoms): 7 s on 16 vCPUs (AMD EPYC).", "RPBE single point, with a search for lower electronic states, in the DFT code, 2 runs (128 to 132 atoms): 22 to 24 s each on one H200.", "RPBE single point, with a search for lower electronic states, in the DFT code (128 atoms): 88 s on 16 vCPUs (AMD EPYC).", "r²SCAN single point, with a search for lower electronic states, in the DFT code (132 atoms): 2,038 s on 16 vCPUs (Intel Xeon).", "PBEsol single point, with a search for lower electronic states, in the DFT code (132 atoms): 22 s on one H100.", "RPBE single point, with a search for lower electronic states, in the DFT code (132 atoms): 25 s on one H100.", "r²SCAN relaxation (432 atoms): 17 s on one H100."]}